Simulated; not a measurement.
{"formula": "V2O3", "space_group": "P1", "property": "electric field gradients and quadrupole couplings", "method": {"name": "r²SCAN+U (U = 1 eV on V)", "program": "dft", "known_error": "In our tests on 74 crystals, none a known magnet or with a U, 83 quadrupole couplings lay typically 10% from the measured ones, but small ones can be far off, and in four salts with nearly degenerate d orbitals Fe's Mössbauer splittings were mostly 1.6 to 3 times too large."}, "notes": ["The gradients are for atoms at rest. Vzz is the tensor's principal value of largest size. A coupling is the size of eQVzz/h, for the isotope's tabulated quadrupole moment Q (Stone, IAEA, INDC(NDS)-0833, 2021). A site's number counts its element's sites in the structure's order.", "The gradients are those of the magnetic state, whose order, uneven filling of the orbitals or slight distortion can give a site a gradient or an asymmetry that the structure's symmetry forbids. Where it makes a site's atoms differ, the largest is given. An NQR line leaves out the hyperfine field of that order, which would split it.", "The remaining notes are on the crystal's structure and ground state.", "In our tests on oxides, the gap in r²SCAN with a U missed measured ones by 0.5 eV on average, and was about as often too wide as too narrow.", "r²SCAN+U can choose the wrong magnetic order, or give one to a crystal that really has none."], "caution": "Some of these results are doubtful; see the notes after them.", "values": {"sites": {"V1": {"Vzz_1e21_V_per_m2": 5.17, "asymmetry": 0.49, "Vzz_axis": "at 78° to its shortest bond (to O)", "isotope": "51V", "quadrupole_coupling_size_MHz": 6.5, "highest_NQR_line_MHz": 1.36}, "V2": {"Vzz_1e21_V_per_m2": 5.28, "asymmetry": 0.46, "Vzz_axis": "at 54° to its shortest bond (to O)", "isotope": "51V", "quadrupole_coupling_size_MHz": 6.64, "highest_NQR_line_MHz": 1.39}, "V3": {"Vzz_1e21_V_per_m2": 5.55, "asymmetry": 0.44, "Vzz_axis": "at 51° to its shortest bond (to O)", "isotope": "51V", "quadrupole_coupling_size_MHz": 6.97, "highest_NQR_line_MHz": 1.47}, "V4": {"Vzz_1e21_V_per_m2": 5.16, "asymmetry": 0.54, "Vzz_axis": "at 78° to its shortest bond (to O)", "isotope": "51V", "quadrupole_coupling_size_MHz": 6.48, "highest_NQR_line_MHz": 1.35}, "V5": {"Vzz_1e21_V_per_m2": -6.47, "asymmetry": 0.9, "Vzz_axis": "towards a neighbouring O", "isotope": "51V", "quadrupole_coupling_size_MHz": 8.13, "highest_NQR_line_MHz": 1.59}, "V6": {"Vzz_1e21_V_per_m2": -6.79, "asymmetry": 0.95, "Vzz_axis": "towards a neighbouring O", "isotope": "51V", "quadrupole_coupling_size_MHz": 8.53, "highest_NQR_line_MHz": 1.65}, "O1": {"Vzz_1e21_V_per_m2": 1.98, "asymmetry": 0.12, "isotope": "17O", "quadrupole_coupling_size_MHz": 1.23, "highest_NQR_line_MHz": 0.367}, "O2": {"Vzz_1e21_V_per_m2": 0.33, "asymmetry": 0.19, "isotope": "17O", "quadrupole_coupling_size_MHz": 0.206, "highest_NQR_line_MHz": 0.061}, "O3": {"Vzz_1e21_V_per_m2": 1.89, "asymmetry": 0.17, "isotope": "17O", "quadrupole_coupling_size_MHz": 1.17, "highest_NQR_line_MHz": 0.349}, "O4": {"Vzz_1e21_V_per_m2": 3.28, "asymmetry": 0.35, "isotope": "17O", "quadrupole_coupling_size_MHz": 2.03, "highest_NQR_line_MHz": 0.595}, "O5": {"Vzz_1e21_V_per_m2": 0.9, "asymmetry": 0.25, "isotope": "17O", "quadrupole_coupling_size_MHz": 0.559, "highest_NQR_line_MHz": 0.166}, "O6": {"Vzz_1e21_V_per_m2": -3.16, "asymmetry": 0.28, "isotope": "17O", "quadrupole_coupling_size_MHz": 1.96, "highest_NQR_line_MHz": 0.578}, "O7": {"Vzz_1e21_V_per_m2": -3.16, "asymmetry": 0.32, "isotope": "17O", "quadrupole_coupling_size_MHz": 1.96, "highest_NQR_line_MHz": 0.576}, "O8": {"Vzz_1e21_V_per_m2": 0.86, "asymmetry": 0.51, "isotope": "17O", "quadrupole_coupling_size_MHz": 0.535, "highest_NQR_line_MHz": 0.153}, "O9": {"Vzz_1e21_V_per_m2": 3.26, "asymmetry": 0.34, "isotope": "17O", "quadrupole_coupling_size_MHz": 2.02, "highest_NQR_line_MHz": 0.592}}}, "structure": {"cell": {"a": 3.033, "b": 6.519, "c": 7.662, "alpha": 79.9, "beta": 89.86, "gamma": 76.57}, "sites": [["V", "1a", 0, 0, 0], ["V", "1a", 0.056, 0.8999, 0.6571], ["V", "1a", 0.3322, 0.3486, 0.6134], ["V", "1a", 0.377, 0.2486, 0.2712], ["V", "1a", 0.6352, 0.6873, 0.3154], ["V", "1a", 0.6982, 0.5614, 0.9532], ["O", "1a", 0.1529, 0.7013, 0.4759], ["O", "1a", 0.1603, 0.6262, 0.1341], ["O", "1a", 0.2273, 0.55, 0.7924], ["O", "1a", 0.4767, 0.0561, 0.5143], ["O", "1a", 0.5083, 0.9728, 0.1756], ["O", "1a", 0.568, 0.8711, 0.8594], ["O", "1a", 0.8156, 0.378, 0.4119], ["O", "1a", 0.8587, 0.2773, 0.0956], ["O", "1a", 0.9097, 0.1935, 0.7572]], "relaxed_in": "r²SCAN+U (U = 1 eV on V)", "starting_structure": "a calculated one from the Materials Project"}, "ground_state": {"method": "r²SCAN+U", "program": "dft", "energy_above_hull_meV_per_atom": 65, "magnetic_order": "antiferromagnetic"}, "notes_on_the_results": {"notes": ["By Löwdin's projections, V3's d orbitals hold 3.28 electrons, and dxy + dx²−y² − (dxz + dyz)/2 − dz² is +0.31, with z along the axis of Vzz; V5's d orbitals hold 3.31 electrons, and dxy + dx²−y² − (dxz + dyz)/2 − dz² is −0.65, with z along the axis of Vzz; V6's d orbitals hold 3.31 electrons, and dxy + dx²−y² − (dxz + dyz)/2 − dz² is −0.62, with z along the axis of Vzz. These counts move charge from anions to cations, so they compare only between sites with like neighbours, and to about 0.03 electron. A positive imbalance makes Vzz more positive, but uneven p orbitals, which aren't counted, often outweigh it.", "Where the asymmetry is near 1, Vzz's sign and axis say little.", "The remaining notes are on the crystal's structure and ground state.", "The crystal's structure is within 0.1 Å of space group C2.", "The crystal lies 65 meV per atom above another structure of this formula, a measured one (COD 1532125) in space group C2/c.", "The electrons with a U may settle in several states, and this is the lowest that a search found in this cell."]}, "run_times": {"this_property": ["r²SCAN+U single point with electric field gradients (30 atoms, 144 k-points, spin-polarised): 6.0 min on 16 vCPUs (Intel Xeon).", "r²SCAN+U single point (30 atoms, 144 k-points, spin-polarised): 5.0 min on 16 vCPUs (Intel Xeon).", "Together these used 2.9 vCPU-hours."]}}